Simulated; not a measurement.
{"film": "amorphous In–Ga–Zn oxide (In:Ga:Zn = 2:1:3)", "defect": "an oxygen vacancy", "series": "Oxygen vacancies in amorphous In–Ga–Zn oxide (In:Ga:Zn = 2:1:3), from site to site", "method": "Plane-wave PAW DFT in our DFT code, at the one k-point (¼, ¼, ¼) and at the film's own fixed lattice. r²SCAN found the structures, with the middle of a smooth cutoff at 330 eV in the searches and then at 540 eV. HSE06, DD-PBE0 and HISS are single points at those structures, at 510 eV. DD-PBE0 has 1/ε∞ = 0.26 of exact exchange, by the film's calculated ε∞, and HISS is a double range-separated hybrid. An even number of electrons was relaxed without spin, and then tested for a lower magnetic state in r²SCAN, but in the hybrids only at saddles with a narrow gap. \"HSE06, relaxed\" is no single point, but has each structure converged again in HSE06. At each charge DFT relaxed starting structures about the site, and for a full shell that stayed there a learned potential proposed more. The lowest form at the site was taken, which needn't be the lowest in the cell. Where hops were searched, it then settled, step by step, into any lower minimum that it reaches with its electrons kept, either over less than 0.2 eV or, if that minimum is no hop away, by a way no higher than its lowest hop. Values are for the settled form unless they say otherwise. A vacancy lies at that O site of the perfect film which is left over when all O are matched to those by the least movement, so it can move while trapped electrons stay on some of the same metals. An ionised one often settles at another site, and its main level then includes that move. Annealing, which wasn't done, would let an ionised one find lower sites and the glass close up further about it, and so raise its levels. A formation energy has the Fermi level at the conduction edge, counts O from ½O₂ and H from ½H₂ at rest, and has Kumagai and Oba's correction for a charge's images. A level (q/q′) is the Fermi level at which those charges tie. Levels are counted from the same method's conduction edge in the perfect cell, with its atoms at rest, so a negative one is in the gap and a positive one in the band. That edge is at Γ, from a 2×2×2 mesh. Electrons that spread over more than a quarter of the atoms are the band's, and give no value. Atoms' shares and charges, lengths and harmonic wavenumbers are r²SCAN's. A free energy adds the ideal gas and three modes for each atom that comes or goes, and no other change in the film's vibrations or edges. To see whether the glass itself had relaxed, each full shell's form was undone, with any missing O put back in the best of up to 25 holes. A form one hop away wasn't, and may include such a gain. It's the end of one of the lowest few hops, and others may end lower. In, Ga and Zn count as bonded to O within 2.65, 2.35 and 2.5 Å, and to H within 2.45, 2.2 and 2.25. A bond to O is broken or made if it passes that by 0.15 Å on both sides. Coordinates are in Å from the O, the vacant site, the H or the middle of two H.", "film's_making": "The film is modelled by 7 cubic, periodic and stoichiometric cells of 162 atoms, with no surface and no hydrogen of their own. A learned potential cooled each from a melt, at 10 K/ps from 1,900 to 700 K, at no pressure. 3 more of this film's cells were dropped for beginning to crystallise. r²SCAN relaxed the cells to zero pressure, though a cube keeps a shear stress of about 1 GPa, and aged them: it put a vacancy (neutral, and +2) or a proton at each O, or a hydride beside each metal atom, relaxed, undid that and relaxed again, and kept any form that was over 0.04 eV lower with no O–O or metal–metal bond. A wider search can still find lower ones. A sputtered or ALD film isn't made so, and its structure may differ.", "known_errors": "At 34 sites r²SCAN's search was repeated with twice the effort and another seed. Of their 60 forms, 49 kept their energy within 0.05 eV. Seven came out lower, by up to 0.4 eV (about 30% of r²SCAN's gap), and four higher, by up to 0.75. Forms in five compositions were relaxed again in cells eight times as large, in r²SCAN at the lower cutoff and with no new search. Some bare vacancies then gave their electrons to the band, and fell by 0.4 to 1.5 eV (30% of r²SCAN's gap or more), so the small cell can hold forms that a film wouldn't. They were all three neutral ones whose filled level lay within 0.3 eV of the conduction edge, three of 13 from there to 0.7, and seven of nine at +1 within 0.6, but none of 13 deeper forms. With electrons kept at the defect, 39 levels moved by 0.05 eV (root mean square; 4% of that gap), and 81 formation energies by 0.06, but 20 others, in which more than five atoms move over 0.5 Å, by 0.18 (15%). At the same structures, 16 r²SCAN levels differed in VASP by 0.04 eV, and 40 formation energies by 0.07 (root mean squares; 3 and 5% of the gap). From each method's conduction edge, 29 levels lay on average 0.57 eV higher in r²SCAN than in the RPA with G₀W₀'s edge, and 0.40 higher in HSE06 (19 and 14% of G₀W₀'s gap). DD-PBE0's and HISS's differed from the RPA's by 2 and 5% of it (root mean squares), though their gaps are 17% wider. Where the ionised vacancy barely stays at its site, how far it settles depends on the search. ", "lab_check": "We found no measured thermodynamic level or formation energy of this defect in an amorphous film, so those and their trends with composition are unchecked. In crystalline ZnO, each method makes the vacancy deep, with no stable +1 charge, as is observed. Its filled level's depth there was 32% (1.0 eV) less than its absorption peak's energy in HSE06, which misses our bar of 0.8 eV, and 9 to 11% less in DD-PBE0 and HISS. With no bar set, 53 neutral vacancies' filled levels in amorphous InGaZnO₄ were compared with the mean optical depths of states in two sorts of transistor, which were put down to vacancies only by comparison with DFT. On average HSE06's were 17 and 31% too shallow, DD-PBE0's 36 and 13% too deep, and HISS's within 15%. HSE06's gap of amorphous InGaZnO₄ is 21% under measured ones, and DD-PBE0's and HISS's are 8 to 9% over.", "cell": {"atoms": "In24 Ga12 Zn36 O90", "side_Å": 12.56, "film's_density_g/cm³": 6.06}, "site": "cell 6, site 148 (In3Zn), an O that was chosen at random, apart from its cell's others", "that_O_in_the_perfect_film": {"its_metals_(and_how_many_O_each_has)": "Zn at 1.94 Å (4 O), In at 2.16 Å (6 O), In at 2.23 Å (5 O), In at 2.29 Å (6 O)", "Bader_charge_e": -1.29, "electron's_potential_energy_over_the_mean_at_O_eV": -0.01, "atoms_within_3.5_Å_xyz": "O 0.00 0.00 0.00; Zn 0.20 -1.76 0.78; In 1.91 0.69 0.74; In -2.04 0.17 0.90; In 0.26 0.96 -2.07; O -1.65 -1.89 1.39; O -1.21 1.50 2.19; O 2.29 1.30 -1.30; O -1.30 -0.25 -2.66; O -0.53 2.78 -1.19; O 2.90 -1.15 0.27; O 0.74 -3.19 -0.41; O 1.50 2.73 1.17; O -3.06 1.09 -0.79; O 1.63 -0.67 -2.97"}, "cell's_gap_eV": {"r²SCAN": 1.0, "HSE06": 2.11, "DD-PBE0": 2.89, "HISS": 3.0, "HSE06, relaxed": 2.18}, "calculated_static_permittivity_in_the_correction": 14.4, "charges": [{"charge": "+2", "starting_structures": "28, of which 2 went to another place or bonding", "film's_change": {"furthest_move": "Zn by 1.61 Å", "move_over_0.5_Å": "5 Zn, 8 O, 1 Ga and 1 In", "bonds_broken": "4 In–O, 1 Ga–O and 13 Zn–O", "bonds_made": "2 In–O, 2 Ga–O and 11 Zn–O"}, "atoms_within_3.5_Å_xyz": "O -1.22 -1.59 0.59; Zn 0.64 -1.93 0.66; In 1.85 0.80 0.78; O 1.70 0.61 -1.34; O -0.80 1.23 1.74; In -2.25 0.16 0.77; In 0.01 1.19 -2.35; O -1.26 -0.35 -2.58; O 2.65 -1.24 0.54; O -0.62 2.86 -1.30; O 1.49 2.85 0.80; O -3.11 1.09 -0.90", "formation_energy_eV": {"r²SCAN": 3.38, "HSE06": 3.43, "DD-PBE0": 4.13, "HISS": 4.37, "HSE06, relaxed": 3.47}, "of_which_the_images'_correction_in_r²SCAN_eV": 0.42, "a_lower_form_one_hop_away": {"hop": "the vacancy moves", "barrier_in_r²SCAN_eV": 0.67, "formation_energy_eV": {"r²SCAN": 1.64, "HSE06": 1.67, "DD-PBE0": 2.36, "HISS": 2.51, "HSE06, relaxed": 1.72}}}, {"charge": "+1", "starting_structures": "3, of which 1 gave electrons to the conduction band", "trapped_electrons": {"of_the_highest_filled_level": "Zn with 3 O has 23% (and gains 0.29 e), In with 5 O has 15% (and gains 0.33 e)", "closest_of_those_metals": "Zn–In at 2.77 Å, against 3.00 in the perfect film"}, "film's_change": {"furthest_move": "In by 1.02 Å", "move_over_0.5_Å": "1 In, 1 Ga, 1 O and 1 Zn", "bonds_broken": "1 In–O, 2 Ga–O and 1 Zn–O", "bonds_made": "1 In–O, 1 Ga–O and 1 Zn–O"}, "trapped_electrons'_Kohn–Sham_level_eV": {"r²SCAN": -0.57, "HSE06": -1.16, "DD-PBE0": -1.9, "HISS": -1.8, "HSE06, relaxed": -1.09}, "formation_energy_eV": {"r²SCAN": 3.74, "HSE06": 3.64, "DD-PBE0": 4.01, "HISS": 4.29, "HSE06, relaxed": 3.63}, "of_which_the_images'_correction_in_r²SCAN_eV": 0.1}, {"charge": "0", "starting_structures": "32", "trapped_electrons": {"of_the_highest_filled_level": "Zn with 3 O has 19% (and gains 0.46 e), In with 4 O has 17% (and gains 0.63 e)", "closest_of_those_metals": "Zn–In at 2.52 Å, against 3.00 in the perfect film"}, "film's_change": {"furthest_move": "In by 1.10 Å", "move_over_0.5_Å": "2 In, 1 Ga, 1 O and 1 Zn", "bonds_broken": "2 In–O, 2 Ga–O and 1 Zn–O", "bonds_made": "1 In–O, 1 Ga–O and 1 Zn–O"}, "atoms_within_3.5_Å_xyz": "In 1.39 0.59 0.81; Zn 0.14 -1.60 0.94; In -2.28 0.16 0.93; In 0.34 1.17 -2.27; O 2.03 1.26 -1.06; O -1.13 -0.25 -2.52; O -1.22 1.44 2.08; O -1.73 -1.86 1.34; O -0.57 2.81 -1.16; O 0.72 -3.01 -0.34; O 2.92 -1.32 0.11; In 1.93 -1.96 -1.68; O 1.40 2.68 1.34; O -3.13 1.05 -0.82", "trapped_electrons'_Kohn–Sham_level_eV": {"r²SCAN": -0.56, "HSE06": -1.15, "DD-PBE0": -1.88, "HISS": -1.7, "HSE06, relaxed": -1.2}, "formation_energy_eV": {"r²SCAN": 3.54, "HSE06": 3.17, "DD-PBE0": 3.19, "HISS": 3.41, "HSE06, relaxed": 3.16}}], "level_(+2/0)_from_the_conduction_edge_eV": {"r²SCAN": 0.08, "HSE06": -0.13, "DD-PBE0": -0.47, "HISS": -0.48, "HSE06, relaxed": -0.15}, "that_level_with_the_lower_forms_one_hop_away_eV": {"r²SCAN": 0.95, "HSE06": 0.75, "DD-PBE0": 0.41, "HISS": 0.45, "HSE06, relaxed": 0.72}, "stable_charge_at_the_conduction_edge,_before_any_hop": {"r²SCAN": "+2", "HSE06": "0", "DD-PBE0": "0", "HISS": "0", "HSE06, relaxed": "0"}, "those_methods_agree_on_it": false, "levels_with_every_charge_at_the_chosen_site_eV": {"(+2/+1)": {"r²SCAN": 0.36, "HSE06": 0.21, "DD-PBE0": -0.12, "HISS": -0.08, "HSE06, relaxed": 0.17}, "(+1/0)": {"r²SCAN": -0.2, "HSE06": -0.47, "DD-PBE0": -0.82, "HISS": -0.88, "HSE06, relaxed": -0.48}}, "correlation_energy_U_there,_the_second_electron's_level_less_the_first's_eV": {"r²SCAN": -0.57, "HSE06": -0.68, "DD-PBE0": -0.69, "HISS": -0.8, "HSE06, relaxed": -0.65}, "repeats": [{"method": "r²SCAN in VASP 6.6.1, with its usual PAW potentials (In_d, Ga_d, Zn, O and H), at 600 eV and at the same k-point and structures. Where a filled level lies within 0.5 eV of the conduction edge, the lower of a singlet and a triplet is taken. A charged cell's PBEsol start warns of BRMIX, as it begins from neutral atoms. The gases, the alignment, the gap and the edge are VASP's own, the last two from a run at Γ alone.", "cell's_gap_eV": 0.96, "formation_energy_by_charge_eV": {"+2": 3.52, "0": 3.66}, "level_(+2/0)_from_the_conduction_edge_eV": 0.07}], "notes": ["At charge +2, the film doesn't go back once the defect is undone, but in r²SCAN stays 0.22 eV over where it began.", "At charge +1, in r²SCAN, the highest filled level lies over the conduction edge or within 0.6 eV of it, so in a larger cell the band may take its electrons.", "At charge +1, the program warns of unconfirmed_state in HSE06, DD-PBE0, HISS and relaxed HSE06.", "At charge 0, the film doesn't go back once the defect is undone, but in r²SCAN stays 0.15 eV over where it began.", "In HSE06, DD-PBE0, HISS and relaxed HSE06, the other charge is the stable one after that hop."], "note_on_the_runs": "A run of rough relaxations has up to four, with the time of all and the steps of the longest.", "run_times": ["rough r²SCAN relaxations of a search, in our DFT code, 26 runs (161 to 162 atoms): 36 to 788 s each on 8 vCPUs (AMD EPYC, Intel Xeon).", "relaxations with a learned potential, and not DFT, 2 runs (161 atoms): 6 to 8 s each on one shared H100.", "rough r²SCAN relaxations of a search, in our DFT code, 10 runs (161 to 162 atoms): 81 to 1,878 s each on 4 vCPUs (AMD EPYC, Intel Xeon).", "r²SCAN relaxation and single point, in our DFT code, 6 runs (161 to 162 atoms): 141 to 870 s each on 8 vCPUs (AMD EPYC, Intel Xeon).", "single points in HSE06, DD-PBE0, HISS, with the search for lower states, in our DFT code, 3 runs (161 atoms): 38 to 187 s each on one H100.", "HSE06 relaxation and single point, in our DFT code, 3 runs (161 atoms): 22 to 67 s each on one H100.", "the molecule O₂ in each method, in our DFT code (2 atoms): 46 s on one H200.", "r²SCAN force constants by finite differences, in our DFT code (162 atoms): 174 s on 8 vCPUs (AMD EPYC).", "single points in HSE06, DD-PBE0, HISS, with the search for lower states, in our DFT code (162 atoms): 43 s on one H200.", "HSE06 relaxation and single point, in our DFT code (162 atoms): 19 s on one H200.", "single points in r²SCAN, HSE06, DD-PBE0, HISS, with the search for lower states, in our DFT code (162 atoms): 98 s on one H200.", "single points in HSE06, with the search for lower states, in our DFT code (162 atoms): 36 s on one H200."]}